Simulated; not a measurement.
{"formula": "Hf2Co3Pt3", "space_group": "Pmmm", "property": "plasma frequency and Fermi velocity", "method": {"name": "r²SCAN", "program": "The DFT code and BoltzTraP2 26.3.1", "known_error": "In our tests on 28 metals, its plasma frequencies missed the measured ones by 13% in the median and were mostly too high, most of all in the magnets Fe and FeSn, at 1.7 and 2.6 times the measured."}, "notes": ["BoltzTraP2 interpolated the bands from 729 irreducible k-points. The sums over the Fermi surface are at 300 K, without spin–orbit coupling. The plasma frequency is Drude's, unscreened. All electrons are taken to have one mean free path λ, which isn't calculated. Correlations that make electrons heavier are left out.", "These are the figures of the magnetic order that is given, and can change much with that order.", "The remaining notes are on the crystal's structure and ground state.", "r²SCAN puts the magnetic metals Cr, Fe and Co too low in energy beside many of their compounds, so one that has been made can seem unstable, most of all where that element is among its competing phases.", "r²SCAN can give a metal moments that are too large, or that the real one lacks, and can choose the wrong order."], "structure": {"cell": {"a": 3.879, "b": 3.876, "c": 7.717}, "sites": [["Hf", "2q", 0, 0, 0.2396], ["Co", "1b", 0.5, 0, 0], ["Co", "1e", 0, 0.5, 0], ["Co", "1g", 0, 0.5, 0.5], ["Pt", "1d", 0.5, 0, 0.5], ["Pt", "2t", 0.5, 0.5, 0.2428]], "relaxed_in": "r²SCAN", "starting_structure": "a guess, made by putting other elements into a known structure and scaling its cell"}, "values": {"plasma_frequency_eV": 3.46, "rms_fermi_velocity_1e5_m_per_s": 4.86, "resistivity_times_mean_free_path_1e-16_ohm_m2": 23.0, "lowest_plasma_frequency_eV": 2.63, "highest_plasma_frequency_eV": 4.02, "resistivity_times_mean_free_path_along_best_axis_1e-16_ohm_m2": 16.3, "resistivity_times_mean_free_path_along_worst_axis_1e-16_ohm_m2": 52.4, "spin_polarisation_of_current_percent": -28}, "ground_state": {"method": "r²SCAN", "program": "dft", "energy_above_hull_meV_per_atom": 60, "magnetic_order": "ferromagnetic"}, "notes_on_the_results": {"notes": ["The plasma frequency is 4.02 eV along a, 3.58 along b and 2.63 along c, with a root mean square of 3.46.", "The resistivity times λ is 16.3 × 10⁻¹⁶ Ω m² along a, 20.1 along b and 52.4 along c, with a harmonic mean of 23.0.", "The mean plasma frequency is 2.07 eV for the majority spin and 2.77 eV for the minority spin, which add in squares. In these sums the two spins have 0.02 and 0.26 states per eV and atom, with root-mean-square velocities of 10.3 and 4.06 × 10⁵ m/s. With one relaxation time, the current's spin polarisation is 28%, in favour of the minority spin."]}, "run_times": {"this_property": ["r²SCAN single point with band energies, 6 runs (8 atoms, 800 k-points, spin-polarised): from 21 s (bands at 117 k-points) to 44 s (bands at 320 k-points) on 16 vCPUs (AMD EPYC), summing to 2.8 min.", "BoltzTraP2, band interpolation and Boltzmann transport, 3 runs (8 atoms): from 21 s (13 bands, 117 irreducible k-points) to 30 s (14 bands, 300 irreducible k-points) on 4 vCPUs (Intel Xeon), summing to 77 s.", "Together these used 49 vCPU-minutes."]}}